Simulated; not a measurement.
{"formula": "HgFeCl2", "space_group": "C2/m", "property": "orbital make-up of the electronic states", "method": {"name": "r²SCAN+U+rVV10 (U = 2.5 eV on Fe), with Löwdin's projections of the states", "program": "our DFT code", "known_error": "In our tests on eleven compounds of Cr to Ni, VASP's U, which acts on other orbitals than our DFT code's, gave the d states 1 to 9 points more of the valence edge, in one made the lowest empty state another band's, and moved the d states' centre up by up to 0.4 eV and the anion's p down by up to 0.6 in the five where those were compared, while another choice of orbitals often changes a share by 10 to 60% of itself."}, "notes": ["Our DFT code projects the states on free atoms' orbitals, made orthogonal by Löwdin's method, and our own script averages over energy, so counts and shares are approximate.", "A shell's centre is the mean energy of the middle 80% of its filled states, over all its element's atoms, and its marks are the means around their 10% and 90% points. Its count includes its share of the bonds, so a formally empty shell has one too.", "Energies are from the valence-band top, and states are counted down to −12 eV, or −17 for Hg 5d and Cl 3p. A shell may have gaps between its marks, so its centre is a mean and needn't be a level. Weight in a distant band can pull a mark far out, and the centre too.", "The U lowers the filled states of the shell that it acts on and raises the empty ones, so these figures depend on its size.", "The shares of the highest filled and the lowest empty state are means over any states that are degenerate with them. Those within 0.3 eV can differ, since a flatter band nearby can outweigh that state.", "These states are calculated without spin–orbit coupling, which would split Hg 5d.", "The remaining notes are on the crystal's structure and ground state.", "In our tests on five chlorides and bromides, the gap in r²SCAN with a U was up to 1.5 eV too narrow.", "r²SCAN+U+rVV10 can choose the wrong magnetic order, or give one to a crystal that really has none."], "caution": "Some of these results are doubtful; see the notes after them.", "values": {"filled_shells": {"Hg 5d": {"electrons_per_atom": 10.0, "centre_eV": -5.17, "lower_mark_eV": -5.5, "upper_mark_eV": -4.8}, "Fe 3d": {"electrons_per_atom": 6.2, "centre_eV": -5.42, "lower_mark_eV": -7.3, "upper_mark_eV": -2.2}, "Cl 3p": {"electrons_per_atom": 5.6, "centre_eV": -4.87, "lower_mark_eV": -6.8, "upper_mark_eV": -3.0}}, "shares_within_0.3_eV_of_the_valence_band_top_percent": {"Hg 5d": 1, "Cl 3p": 1, "Fe 3d": 1, "the rest": 97}, "shares_within_0.3_eV_of_the_conduction_band_bottom_percent": {"Fe 3d": 93, "Cl 3p": 2, "the rest": 5}, "shares_of_the_highest_filled_state_percent": {"Fe 3d": 1, "Cl 3p": 1, "Hg 5d": 1, "the rest": 97}, "shares_of_the_lowest_empty_state_percent": {"Fe 3d": 91, "Cl 3p": 1, "the rest": 8}}, "structure": {"cell": {"a": 6.204, "b": 3.506, "c": 9.25, "beta": 102.73}, "sites": [["Hg", "2a", 0, 0, 0], ["Fe", "2d", 0, 0.5, 0.5], ["Cl", "4i", 0.2165, 0, 0.6551]], "relaxed_in": "r²SCAN+U+rVV10 (U = 2.5 eV on Fe)", "starting_structure": "a calculated one from the Alexandria database"}, "ground_state": {"method": "r²SCAN+U+rVV10", "program": "our DFT code", "energy_above_hull_meV_per_atom": 60, "magnetic_order": "antiferromagnetic", "kind_of_order_is_decided_in_this_method": false}, "notes_on_the_results": {"notes": ["The rest of the states lies in shells that aren't named, such as most elements' outer s, or in no orbital, as between the atoms. At the valence-band top it is so large that the named shells are a poor description. Most metals' empty p shells aren't projected on, so their neighbours' counts and shares take in part of that weight.", "The remaining notes are on the crystal's structure and ground state.", "The crystal's structure is within 0.1 Å of space group R-3m.", "The magnetic order is undecided, since the lowest states are too close to rank with confidence.", "The electrons with a U may settle in several states, and this is the lowest that a search found in this cell."]}, "run_times": {"this_property": ["Our DFT code, r²SCAN+U+rVV10 single point with density of states (8 atoms, 10×10×10 k-mesh, 18×18×18 k-mesh for the density of states, spin-polarised): 3.6 min on 16 vCPUs (Intel Xeon)."]}}